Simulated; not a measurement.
{"formula": "BaYPd2P2", "space_group": "P-3m1", "property": "relaxed structure and formation energy", "method": {"name": "r²SCAN", "program": "dft", "known_error": "On compounds other than oxides and halides in our tests, it missed measured formation enthalpies by 0.06 eV per atom and volumes by 1.6% on average. Its competing phases and elements may have used any of our builds. Put on one zero, their energies agreed within 0.13 meV per atom in nine of ten, but about one magnetic run in fifty ended in another state."}, "notes": ["A learned potential took the relaxation's first steps, and DFT finished it. No distortion of lower symmetry was looked for, except any that an order of spins or orbitals brings, so the crystal may be unstable against one.", "The hull is built from a list of measured and predicted phases of these elements, in the same method. Most of those were relaxed by a learned potential and then loosely by DFT, which in a few left the potential's cell as it was.", "In our tests the cohesive energies of 22 transition metals missed by 0.4 eV per atom on average, and a compound carries its elements' errors in proportion.", "The states at the Fermi level are averaged over about 0.1 eV.", "Our list of phases has no other structure of this formula, so none was compared."], "values": {"formation_energy_eV_per_atom": -1.263, "energy_above_hull_meV_per_atom": 0, "cohesive_energy_eV_per_atom": 4.78, "band_gap_eV": 0.0, "states_at_fermi_level_per_eV_per_atom": 0.22, "unenhanced_sommerfeld_coefficient_mJ_per_K2_per_mol_of_atoms": 0.53, "density_g_per_cm3": 6.45, "volume_Å3_per_atom": 21.48, "magnetic_order": "none", "dimensions_of_bonding": 3, "is_polar": false, "nearest_neighbours_Å": {"Pd–P": 2.42, "Y–P": 3.04, "Ba–Pd": 3.39}, "neighbours": {"Ba": "6 Pd at 3.39 Å, 6 P at 3.41 Å and 6 Ba at 4.19 Å [BaP₆ octahedron, angles 76 to 104°]", "Y": "6 P at 3.04 Å and 6 Pd at 3.06 Å [YP₆ octahedron]", "Pd": "3 P at 2.42 Å, 3 Y at 3.06 Å and 3 Ba at 3.39 Å [PdP₃ trigonal plane]", "P": "3 Pd at 2.42 Å, 3 Y at 3.04 Å and 3 Ba at 3.41 Å"}, "lowest_mixture_of_other_formulas": [{"formula": "BaPd3P", "space_group": "I4_1md", "share_of_atoms": 0.417, "formation_energy_eV_per_atom": -0.837, "structure_is_from": "OQMD"}, {"formula": "YP", "space_group": "Fm-3m", "share_of_atoms": 0.333, "formation_energy_eV_per_atom": -1.872, "structure_is_from": "the Materials Project"}, {"formula": "BaPdP", "space_group": "P2_1/c", "share_of_atoms": 0.25, "formation_energy_eV_per_atom": -1.107, "structure_is_from": "the Materials Project"}], "energy_above_that_mixture_meV_per_atom": -13}, "structure": {"cell": {"a": 4.185, "c": 8.496}, "sites": [["Ba", "1a", 0, 0, 0], ["Y", "1b", 0, 0, 0.5], ["Pd", "2d", "1/3", "2/3", 0.2791], ["P", "2d", "1/3", "2/3", 0.7164]], "relaxed_in": "r²SCAN", "before_relaxation": {"source": "a guess, made by putting other elements into a known structure and scaling its cell", "space_group": "P-3m1", "cell": {"a": 4.219, "c": 8.397}, "sites": [["Ba", "1a", 0, 0, 0], ["Y", "1b", 0, 0, 0.5], ["Pd", "2d", "1/3", "2/3", 0.2671], ["P", "2d", "1/3", "2/3", 0.7274]]}}, "notes_on_the_results": {"notes": ["Through its 6 P, Ba shares faces with 2 Y, edges with 6 Ba and 6 Pd, and corners with 12 Y and 6 Pd. Through its 6 P, Y shares faces with 2 Ba, edges with 6 Y and 6 Pd, and corners with 12 Ba and 6 Pd. Through its 3 P, Pd shares edges with 3 Ba and 3 Y, and corners with 3 Ba, 3 Y and 6 Pd (Pd–P–Pd 120°).", "The formation energy is relative to bcc Ba, hcp Y (ferromagnetic in r²SCAN, unlike the real metal; the moments lower that metal by about 40 meV per Y atom), fcc Pd (ferromagnetic in r²SCAN, unlike the real metal; the moments lower that metal by about 10 meV per Pd atom) and black P (measured enthalpies usually start from red P or else from white P, which lies higher).", "No lower state came from starting with parallel spins."]}, "run_times": {"relaxation_and_ground_state": ["The learned potential PET-MAD, first guess at the structure, which DFT may not use (6 atoms): 13 s on 4 vCPUs (AMD EPYC).", "r²SCAN single point, 5 runs (6 atoms): from 6 s (375 k-points, light settings) to 14 s (882 k-points) on 4 vCPUs (AMD EPYC), summing to 46 s.", "r²SCAN relaxation (6 atoms, 375 k-points, 6 steps): 14 s on 4 vCPUs (AMD EPYC).", "r²SCAN single point with band energies (6 atoms, 450 k-points, bands at 212 k-points): 22 s on 4 vCPUs (AMD EPYC).", "Together these used 6.3 vCPU-minutes."]}}